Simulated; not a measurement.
{"formula": "Sr2PuRuO6", "space_group": "P2_1/c", "property": "orbital make-up of the electronic states", "method": {"name": "r²SCAN+U (U = 1 eV on Pu), with Löwdin's projections of the states", "program": "dft", "known_error": "We haven't tested it with a U on an f shell, and without a U another choice of orbitals often changes a share by 10 to 60% of itself, and typically moves a centre by 0.1 eV, or by 0.3 for an early metal's d and 0.7 for a metal's p."}, "notes": ["The DFT code projects the states on free atoms' orbitals, made orthogonal by Löwdin's method, and our own script averages over energy, so counts and shares are approximate.", "A shell's centre is the mean energy of the middle 80% of its filled states, over all its element's atoms, and its marks are the means around their 10% and 90% points. Its count includes its share of the bonds, so a formally empty shell has one too.", "What a shell has below the lowest energy that is counted, as in the 2s bands of N, O and F, is left out, so its count can be short.", "Energies are from the valence-band top, and states are counted down to −12 eV. A shell may have gaps between its marks, so its centre is a mean and needn't be a level. Weight in a distant band can pull a mark far out, and the centre too.", "The U lowers the filled states of the shell that it acts on and raises the empty ones, so these figures depend on its size.", "In reality the 5f states of Pu are much changed by spin–orbit coupling and by correlation, which are left out, so their figures are only a rough guide.", "The shares of the highest filled and the lowest empty state are means over any states that are degenerate with them. Those within 0.3 eV can differ, since a flatter band nearby can outweigh that state.", "The rest of the states lies in shells that aren't named, such as most elements' outer s, or in no orbital, as between the atoms. Most metals' empty p shells aren't projected on, so their neighbours' counts and shares take in part of that weight.", "The empty d shell of Sr is projected on for the shares, and not for the counts.", "The d shells of Sr and Pu are wide enough to take in part of the neighbours' states, so their weight in the filled states can be too high.", "The remaining notes are on the crystal's structure and ground state.", "The magnetic orders were compared without spin–orbit coupling, which is strong on Ru, and can change which is lowest.", "r²SCAN+U can choose the wrong magnetic order, or give one to a crystal that really has none."], "caution": "The crystal's structure or ground state is in some doubt; see the notes after the results.", "values": {"filled_shells": {"Pu 6d": {"electrons_per_atom": 1.6, "centre_eV": -4.55, "lower_mark_eV": -6.3, "upper_mark_eV": -2.4}, "Pu 5f": {"electrons_per_atom": 4.9, "centre_eV": -2.06, "lower_mark_eV": -4.3, "upper_mark_eV": -1.0}, "Ru 4d": {"electrons_per_atom": 5.9, "centre_eV": -3.76, "lower_mark_eV": -6.3, "upper_mark_eV": -0.4}, "O 2p": {"electrons_per_atom": 4.9, "centre_eV": -3.92, "lower_mark_eV": -5.9, "upper_mark_eV": -2.1}}, "shares_within_0.3_eV_of_the_valence_band_top_percent": {"Ru 4d": 62, "O 2p": 19, "Pu 5f": 11, "Pu 6d": 4, "Sr 4d": 2, "the rest": 2}, "shares_within_0.3_eV_of_the_conduction_band_bottom_percent": {"Ru 4d": 63, "O 2p": 15, "Pu 5f": 13, "Pu 6d": 6, "Sr 4d": 2, "the rest": 1}, "shares_of_the_highest_filled_state_percent": {"Ru 4d": 62, "O 2p": 22, "Pu 5f": 10, "Sr 4d": 2, "Pu 6d": 2, "the rest": 2}, "shares_of_the_lowest_empty_state_percent": {"Ru 4d": 72, "Pu 6d": 14, "O 2p": 12, "Sr 4d": 2, "the rest": 1}, "other_spins_edge_below_the_valence_band_top_eV": 0.55, "other_spins_edge_above_the_conduction_band_bottom_eV": 1.81, "top_and_bottom_have_opposite_spins": false}, "structure": {"cell": {"a": 5.785, "b": 5.826, "c": 10.056, "beta": 124.82}, "sites": [["Sr", "4e", 0.2584, 0.0366, 0.75], ["Pu", "2a", 0, 0, 0], ["Ru", "2d", 0.5, 0, 0.5], ["O", "4e", 0.1859, 0.0184, 0.2608], ["O", "4e", 0.2626, 0.7037, 0.0398], ["O", "4e", 0.3466, 0.2293, 0.0414]], "relaxed_in": "r²SCAN+U (U = 1 eV on Pu)", "starting_structure": "a calculated one from the Alexandria database"}, "ground_state": {"method": "r²SCAN+U", "program": "dft", "energy_above_hull_meV_per_atom": 38, "magnetic_order": "ferrimagnetic"}, "notes_on_the_results": {"notes": ["The remaining notes are on the crystal's structure and ground state.", "The ground state's moments on plutonium are the spins alone, without the orbital moments that spin–orbit coupling brings. The real moments on plutonium, and their order, may be quite different, or they may vanish.", "The electrons with a U may settle in several states, and this is the lowest that a search found in this cell.", "The crystal has moments on Ru, which has no U, and in our tests on such compounds so narrow a gap in r²SCAN+U was typically a seventh of HSE06's."]}, "run_times": {"this_property": ["r²SCAN+U single point with density of states, 2 runs (20 atoms, 100 k-points, 700-point k-mesh for the density of states, spin-polarised): 78 to 95 s each on 16 vCPUs (AMD EPYC).", "Of these, the runs added for the analysis of the shells (methods run: r²SCAN+U) used 25 vCPU-minutes.", "Of these, the runs added for the analysis of the band edges (methods run: r²SCAN+U) used 21 vCPU-minutes.", "A calculation may also rest on runs that weren't added for it."]}}